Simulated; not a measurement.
{"formula": "Rb2WOCl5", "space_group": "I4mm", "property": "magnetic ground state among collinear orders", "method": {"name": "r²SCAN+U+rVV10 (U = 3 eV on W)", "program": "dft", "known_error": "On oxides and halides with a U in our tests, it told rightly whether a magnet has a net moment or is an antiferromagnet in 158 of 184, missed measured ordered moments by 0.3 μB on average, and gave an order to 10 of 11 that really have none. Its competing phases and elements may have used any of our builds. Put on one zero, their energies agreed within 0.13 meV per atom in nine of ten, but about one magnetic run in fifty ended in another state."}, "notes": ["The moments are spins alone, and a site's is that within a sphere whose radius is about 0.4 of its atom's shortest bond. That holds only a third to three quarters of a 4d or 5d ion's spin.", "The values with spin–orbit coupling rest on a further run, with no atom moved and the spins started along c. All the others leave it out.", "The magnetic orders were compared without spin–orbit coupling, which is strong on W, and can change which is lowest.", "A U can give moments to a compound with one d electron that really has none, as it does the metal SrVO₃, and VO₂, whose ions really pair."], "caution": "Some of these results are doubtful; see the notes after them.", "values": {"magnetic_order": "antiferromagnetic", "kind_of_order_is_decided_in_this_method": true, "net_moment_μB_per_formula_unit": 0.0, "site_moments_μB": {"W": [0.33, -0.33], "O": [0.07, -0.07]}, "with_spin_orbit": {"sizes_of_spin_moments_μB": {"W": 0.32}}, "without_it_on_the_same_k_points": {"sizes_of_spin_moments_μB": {"W": 0.33}}, "list_of_orders": [{"order": "the ground state's order (spins opposed in half of the W–W pairs at 6.91 Å and all at 6.98 Å)", "energy_meV_per_magnetic_atom": -3.9}, {"order": "spins opposed in half of the W–W pairs at 6.91 Å and half at 6.98 Å", "energy_meV_per_magnetic_atom": -2.0}, {"order": "parallel spins", "energy_meV_per_magnetic_atom": 0}, {"order": "spins opposed in all of the W–W pairs at 6.91 Å and none at 6.98 Å", "energy_meV_per_magnetic_atom": 0.0}]}, "structure": {"cell": {"a": 6.98, "c": 9.671}, "sites": [["Rb", "4b", 0, 0.5, 0], ["W", "2a", 0, 0, 0.2283], ["O", "2a", 0, 0, 0.0518], ["Cl", "2a", 0, 0, 0.4902], ["Cl", "8c", 0.2426, 0.2426, 0.2513]], "relaxed_in": "r²SCAN+U+rVV10 (U = 3 eV on W)", "starting_structure": "a calculated one from the Alexandria database"}, "ground_state": {"method": "r²SCAN+U+rVV10", "program": "dft", "energy_above_hull_meV_per_atom": 0}, "notes_on_the_results": {"notes": ["By their coarse meshes of k-points, the list's energies can be several meV off.", "Spins are opposed in half of the W–W pairs at 6.91 Å and in all at 6.98 Å. The spins form alternating (110) layers, 4.9 Å apart. With its spins parallel, the net moment is 1.00 μB per formula unit, which counts the spin outside the spheres too.", "This is the lowest state found from five collinear starts. The list's distances and energies, per W, are from rougher runs with fewer k-points, on the structure relaxed from parallel spins. With the full k-points, and relaxed only where that promised a gain, this state lies 3.9 meV per W below parallel spins. Relaxing this order promised next to no gain, so its structure is the one to which the parallel start relaxed. The list leaves out the state without moments, which lies at +775.", "The electrons with a U may settle in several states, and this is the lowest that a search found in this cell.", "The gap in r²SCAN+U+rVV10 may be too narrow, but a U on Mo or W can also open a gap in a crystal that is really a metal."]}}